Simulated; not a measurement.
{"formula": "BaZnOTe", "space_group": "P6_3mc", "property": "dielectric response", "method": {"name": "r²SCAN perturbation theory for the field, and r²SCAN+rVV10 finite displacements for the vibrations, at 0 K", "program": "dft", "known_error": "In our tests against measurements, in r²SCAN, electronic permittivities of main-group and closed-shell compounds were typically 4% too high (65 crystals), and static ones under 20 were 4% off (85, mostly measured at room temperature)."}, "notes": ["The indices and the reflectance, at normal incidence, hold well below the gap and above the vibrations, and the polarisability is by Clausius and Mossotti's relation. A single permittivity is a mean over directions, and the single index and the reflectance follow from the mean electronic permittivity. The principal indices are listed lowest first, and the birefringence is their spread.", "Tensors have x along a and y in the plane of a and b, and a Born tensor is that of the atom at its site's listed position, with a row for each direction of the field.", "The listed frequencies are harmonic, at Γ and transverse, with each degenerate set given once. Stability away from Γ wasn't calculated.", "The static permittivity is for a cell that keeps its shape, so it leaves out any part from a piezoelectric strain.", "The values leave out spin–orbit coupling.", "The remaining notes are on the crystal's structure and ground state.", "The gap of an oxide of Zn, Cd, In or tetravalent Sn in r²SCAN+rVV10 is often half the real one.", "With spin–orbit coupling a gap in r²SCAN+rVV10 is usually too narrow, so it needn't be nearer the real one than the gap without."], "structure": {"cell": {"a": 4.306, "c": 12.624}, "sites": [["Ba", "2b", "1/3", "2/3", 0], ["Zn", "2b", "1/3", "2/3", 0.3008], ["O", "2b", "1/3", "2/3", 0.4503], ["Te", "2a", 0, 0, 0.2207]], "relaxed_in": "r²SCAN+rVV10", "starting_structure": "a calculated one from the Open Quantum Materials Database"}, "values": {"static_permittivity": 11.8, "electronic_permittivity": 5.72, "ionic_permittivity": 6.09, "refractive_index": 2.39, "principal_refractive_indices": [2.118, 2.518, 2.518], "birefringence": 0.4, "reflectance_below_the_gap": 0.168, "electronic_polarisability_Å3_per_formula_unit": 14.8, "static_permittivity_tensor": [[13.1, 0, 0], [0, 13.1, 0], [0, 0, 9.32]], "electronic_permittivity_tensor": [[6.34, 0, 0], [0, 6.34, 0], [0, 0, 4.49]], "born_charges_e": [{"site": "Ba", "mean": 2.81, "tensor": [[2.9, 0, 0], [0, 2.9, 0], [0, 0, 2.64]]}, {"site": "Zn", "mean": 1.99, "tensor": [[2.2, 0, 0], [0, 2.2, 0], [0, 0, 1.56]]}, {"site": "O", "mean": -2.68, "tensor": [[-2.59, 0, 0], [0, -2.59, 0], [0, 0, -2.85]]}, {"site": "Te", "mean": -2.12, "tensor": [[-2.51, 0, 0], [0, -2.51, 0], [0, 0, -1.35]]}], "infrared_active_frequencies_cm-1": [69, 96, 151, 172, 281, 525], "permittivity_that_each_adds": [0.81, 1.26, 1.75, 0.04, 1.91, 0.31], "other_optical_frequencies_cm-1": [38, 59, 76, 94, 152, 174, 284, 579], "highest_polar_longitudinal_frequency_cm-1": 579}, "ground_state": {"method": "r²SCAN+rVV10", "program": "dft", "energy_above_hull_meV_per_atom": 48, "magnetic_order": "none"}, "notes_on_the_results": {"notes": ["Of the 6.09 that the ions add to the mean permittivity, 1.91 comes from the vibration at 281 cm⁻¹ (kinetic energy 93% O), 1.75 from that at 151 cm⁻¹ (69% Zn and 31% Te) and 1.26 from that at 96 cm⁻¹ (53% Ba and 46% Te). The lowest vibration that adds 0.1 or more is at 69 cm⁻¹ (53% Ba, 32% Te and 12% Zn), and adds 0.81. The polar vibrations' mean frequency, weighted by what each adds and taken over inverse squares, is 122 cm⁻¹.", "The lowest optical vibration's kinetic energy is 38% Ba, 35% Te and 23% Zn, and the highest one's 86% O and 13% Zn.", "The remaining notes are on the crystal's structure and ground state.", "The crystal's relaxation began in space group Cmc2_1 with 8 atoms in the primitive cell, and ended within 0.03 Å of the higher symmetry of space group P6_3mc.", "Another structure of this formula, one from Alexandria in space group P6_3mc too but with its atoms arranged differently, lies 14 meV per atom below the crystal."]}, "run_times": {"this_property": ["r²SCAN+rVV10 finite-difference Γ-point phonons with their ground state (8 atoms, 96 k-points): 52 s on 16 vCPUs (Intel Xeon).", "r²SCAN DFPT permittivity and Born charges with their ground state (8 atoms, 96 k-points, 400-point k-mesh for the density and further k-points of its own for the field's response): 63 s on 16 vCPUs (Intel Xeon).", "Together these used 31 vCPU-minutes."]}}